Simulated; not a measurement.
{"formula": "ZrTa2Te6", "space_group": "C2/m", "property": "electric field gradients and quadrupole couplings", "method": {"name": "r²SCAN+rVV10", "program": "dft", "known_error": "In our tests on 74 crystals, 83 quadrupole couplings of various elements lay typically 10% from the measured ones, and within 25% four times in five, though small ones can be far off."}, "notes": ["The gradients are for atoms at rest. Vzz is the tensor's principal value of largest size. A coupling is the size of eQVzz/h, for the isotope's tabulated quadrupole moment Q (Stone, IAEA, INDC(NDS)-0833, 2021). A site's number counts its element's sites in the structure's order.", "Spin–orbit coupling is left out, which can move the gradients at and beside Ta and Te. In our tests it moved some heavy elements' by next to nothing, and Bi's in Bi₂Se₃ by over half."], "caution": "Some of these results are doubtful; see the notes after them.", "structure": {"cell": {"a": 15.192, "b": 3.78, "c": 9.489, "beta": 110.56}, "sites": [["Zr", "2a", 0, 0, 0], ["Ta", "4i", 0.3288, 0, 0.6585], ["Te", "4i", 0.0293, 0, 0.3165], ["Te", "4i", 0.3101, 0, 0.3567], ["Te", "4i", 0.3524, 0, 0.9688]], "relaxed_in": "r²SCAN+rVV10", "starting_structure": "a calculated one from the Alexandria database"}, "values": {"sites": {"Zr": {"Vzz_1e21_V_per_m2": -5.92, "asymmetry": 0.47, "isotope": "91Zr", "quadrupole_coupling_size_MHz": 25.2, "highest_NQR_line_MHz": 7.28}, "Ta": {"Vzz_1e21_V_per_m2": -18.3, "asymmetry": 0.26, "Vzz_axis": "at 47° to its shortest bond (to Te)", "isotope": "181Ta", "quadrupole_coupling_size_MHz": 1403, "highest_NQR_line_MHz": 299}, "Te1": {"Vzz_1e21_V_per_m2": -8.54, "asymmetry": 0.72}, "Te2": {"Vzz_1e21_V_per_m2": -8.77, "asymmetry": 0.2}, "Te3": {"Vzz_1e21_V_per_m2": 8.3, "asymmetry": 0.73}}}, "ground_state": {"method": "r²SCAN+rVV10", "program": "dft", "energy_above_hull_meV_per_atom": 42, "magnetic_order": "none"}, "notes_on_the_results": {"notes": ["By Löwdin's projections, Ta's d orbitals hold 4.04 electrons, and dxy + dx²−y² − (dxz + dyz)/2 − dz² is −0.15, with z along the axis of Vzz. These counts move charge from anions to cations, so they compare only between sites with like neighbours, and to about 0.03 electron. A positive imbalance makes Vzz more positive, but uneven p orbitals, which aren't counted, often outweigh it.", "At Zr, Te1, Te2 and Te3, a coarser mesh of k-points may change the gradient by up to a quarter, or by 0.04 × 10²¹ V/m² where it is small."]}, "run_times": {"this_property": ["r²SCAN+rVV10 single point with electric field gradients, 2 runs (9 atoms): 25 s (875 k-points) and 46 s (1,620 k-points) on 16 vCPUs (AMD EPYC).", "r²SCAN+rVV10 single point (9 atoms, 432 k-points): 24 s on 16 vCPUs (AMD EPYC).", "Together these used 25 vCPU-minutes."]}}